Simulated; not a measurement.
{"formula": "Ag2HgGeTe4", "space_group": "I-4", "property": "Pockels effect", "method": {"name": "r²SCAN perturbation theory for χ⁽²⁾, the Raman tensors and the Born charges, and r²SCAN+rVV10 finite displacements for the vibrations at Γ, in a clamped cell at 0 K and at low optical frequency", "program": "The DFT code, with our own scripts for combining those by Veithen, Gonze and Ghosez's formula", "known_error": "The error of these figures isn't known, since our tests against measurement counted no such run."}, "notes": ["The remaining notes are on the crystal's structure and ground state.", "r²SCAN+rVV10 puts Cu's and Ag's filled d levels too high, so such a compound's gap is typically 0.6 to 1.1 eV too narrow, and can close.", "With spin–orbit coupling a gap in r²SCAN+rVV10 is usually too narrow, so it needn't be nearer the real one than the gap without."], "caution": "Some of these results are doubtful; see the notes after them.", "structure": {"cell": {"a": 6.38, "c": 12.457}, "sites": [["Ag", "2a", 0, 0, 0], ["Ag", "2c", 0, 0.5, 0.25], ["Hg", "2b", 0, 0, 0.5], ["Ge", "2d", 0, 0.5, 0.75], ["Te", "8g", 0.2333, 0.2568, 0.8696]], "relaxed_in": "r²SCAN+rVV10", "starting_structure": "a calculated one, made by putting other elements into a structure from the Materials Project or the Crystallography Open Database and relaxing it with the learned potential PET-OMat"}, "values": {"largest_r_pm_per_V": null, "largest_n3r_pm_per_V": null, "largest_n3r_over_the_permittivity_along_the_field_pm_per_V": null}, "ground_state": {"method": "r²SCAN+rVV10", "program": "dft", "energy_above_hull_meV_per_atom": 7, "magnetic_order": "none"}, "notes_on_the_results": {"notes": ["This run failed a check, so its figures are only in these notes, as calculated, and aren't given as values. In r²SCAN+rVV10 the gap is only 0.10 eV, under our limit of 0.3 eV, below which a response of third order may be far off. In r²SCAN+rVV10 the least direct gap is only 0.10 eV, under our limit of 0.7 eV, below which a response of third order depends strongly on the gap, and may not be converged. In r²SCAN+rVV10 the least direct gap is only 0.10 eV, under our limit of 0.3 eV, below which the response to a field may not be converged.", "The electrons' response keeps r²SCAN's own gap, which is about 0.1 eV on its k-mesh, though a mesh can miss the band edges. The cell is clamped, as above its acoustic resonances, so the part that a piezoelectric strain adds is left out.", "r in pm/V, with its electrons' and its ions' parts in brackets, and x, y and z along a, b and c: r₄₁ = +24.0 (+19.8, +4.16), r₆₃ = +18.6 (+21.1, −2.44), r₅₁ = +3.86 (+2.96, +0.90), r₁₃ = +1.89 (+3.14, −1.25), and symmetry gives the rest.", "The largest coefficient for any polarisation of the light and direction of the field is 26.3 pm/V, for light polarised at θ = 50° from z and φ = 42° from x, and a field at θ = 65° from z and φ = 39° from x. The clamped permittivity along that field is 20.3.", "Of that coefficient, taken as positive, the electrons give +23.2 pm/V and the ions +3.18. The ions' largest parts come from the vibrations at 15 cm⁻¹ (+2.98 pm/V, with its kinetic energy 40% on Ag, 36% on Te and 23% on Hg), 211 cm⁻¹ (−0.91 pm/V, with 72% on Ge and 28% on Te) and 45 cm⁻¹ (+0.76 pm/V, with 36% on Te, 26% on Ag, 26% on Hg and 12% on Ge).", "The electrons' refractive index n at low frequency is 3.864 for light polarised across c and 3.980 along it. A field E changes the refractive index n by −n³rE/2.", "The product n³r reaches 1577 pm/V, for about the same light and field as r.", "The ratio of n³r to the clamped permittivity along the field reaches 77.8 pm/V, for about the same light and field as r.", "Spin–orbit coupling, which this response leaves out, closes the crystal's calculated gap, and if it closes the real one these values don't hold."]}, "run_times": {"this_property": ["r²SCAN DFPT Raman tensors and χ⁽²⁾ with their ground state (8 atoms, 4×4×4 k-mesh, 8×8×8 k-mesh for the density and further k-points of its own for the field's response): 33 min on 16 vCPUs (AMD EPYC).", "r²SCAN+rVV10 finite-difference Γ-point phonons with their ground state, 2 runs (8 atoms): 2.4 min (144 k-points) and 7.0 min (600 k-points) on 16 vCPUs (AMD EPYC).", "r²SCAN DFPT permittivity and Born charges with their ground state (8 atoms, 144 k-points, 7×7×7 k-mesh for the density and further k-points of its own for the field's response): 1.8 min on 16 vCPUs (AMD EPYC).", "Together these used 12 vCPU-hours."]}}